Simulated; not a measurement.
{"formula": "C14H8Br6", "space_group": "P-1", "property": "refractive index and optical absorption", "method": {"name": "r²SCAN+rVV10 by independent particles, moved to HSE06's gap, without excitons, local fields, phonons or spin–orbit coupling", "program": "dft", "known_error": "In our tests on three crystals of molecules or rare-gas atoms the refractive index was 6 to 9% too high, partly because their relaxed cells are denser than the measured ones."}, "notes": ["Local fields, which are strong in a molecule or a molecular ion, would lower the index most along its bonds, and can halve the birefringence.", "The onsets rest on HSE06's gap, which is too narrow in such crystals, and leave out excitons, which lower a real edge and so take back much of that error, or reverse it. In our two tests, that gap lay 0.3 and 0.4 eV above the measured edge of absorption.", "Coordinates of k are in the reciprocal axes of the conventional cell.", "The remaining notes are on the crystal's structure and ground state.", "In a crystal of molecules, the gap in r²SCAN+rVV10 was typically 35 to 45% narrower than by G₀W₀ in our tests."], "values": {"refractive_index_at_long_wavelengths": 1.94, "electronic_permittivity": 3.77, "refractive_index_at_589_nm": 2.03, "refractive_index_at_589_nm_by_polarisation": {"at 28° from a": 1.82, "at 49° from c": 2.06, "at 48° from c": 2.19}, "birefringence_at_long_wavelengths": 0.282, "birefringence_at_589_nm": 0.37, "abbe_number": 13, "onset_of_direct_absorption_at_1_per_μm_eV": 3.26, "onset_above_band_gap_eV": 0.06, "onset_of_direct_absorption_at_10_per_μm_eV": 3.55, "direct_absorption_at_589_nm_per_μm": 0, "efficiency_of_an_ideal_solar_cell_0.5_μm_thick_by_direct_absorption_percent": 2.4}, "structure": {"cell": {"a": 7.751, "b": 8.323, "c": 13.182, "alpha": 79.35, "beta": 81.62, "gamma": 73.45}, "sites": [["C", "2i", 0.0074, 0.2178, 0.4827], ["C", "2i", 0.0155, 0.8052, 0.4109], ["C", "2i", 0.0804, 0.6084, 0.6858], ["C", "2i", 0.0961, 0.6367, 0.5761], ["C", "2i", 0.1403, 0.6816, 0.3584], ["C", "2i", 0.1819, 0.4546, 0.8565], ["C", "2i", 0.1893, 0.4704, 0.7422], ["C", "2i", 0.2268, 0.5125, 0.5228], ["C", "2i", 0.2433, 0.5388, 0.4133], ["C", "2i", 0.3193, 0.3456, 0.6897], ["C", "2i", 0.3347, 0.3696, 0.5824], ["C", "2i", 0.3628, 0.3722, 0.8983], ["C", "2i", 0.4405, 0.1961, 0.7496], ["C", "2i", 0.4415, 0.201, 0.8646], ["H", "2i", 0.0648, 0.0821, 0.6329], ["H", "2i", 0.1059, 0.1236, 0.4427], ["H", "2i", 0.1198, 0.5748, 0.8842], ["H", "2i", 0.1548, 0.6984, 0.2743], ["H", "2i", 0.3394, 0.4442, 0.3725], ["H", "2i", 0.3525, 0.3628, 0.9824], ["H", "2i", 0.3612, 0.1206, 0.9109], ["H", "2i", 0.4237, 0.8285, 0.2905], ["Br", "2i", 0.0081, 0.3171, 0.9235], ["Br", "2i", 0.0987, 0.2319, 0.2423], ["Br", "2i", 0.3172, 0.9103, 0.0902], ["Br", "2i", 0.3758, 0.9789, 0.7465], ["Br", "2i", 0.4969, 0.7946, 0.4899], ["Br", "2i", 0.4878, 0.4671, 0.1532]], "relaxed_in": "r²SCAN+rVV10", "starting_structure": "a measured one from the Crystallography Open Database"}, "ground_state": {"method": "r²SCAN+rVV10", "program": "dft", "energy_above_hull_meV_per_atom": 163, "magnetic_order": "none"}, "notes_on_the_results": {"notes": ["Every transition is moved up by 0.66 eV, which makes the least direct gap 3.26 eV, as in HSE06. The band gap in HSE06 is 3.20 eV, and without phonons nothing is absorbed between the two.", "The transition across r²SCAN+rVV10's least direct gap, at a point near k = (0.53, 0.27, 0.33), is weak: its Kane energy 2|p|²/m is 0.29 eV, as a mean over polarisations. The first transition at that point whose mean Kane energy is 1 eV or more lies 0.76 eV higher.", "Some polarisation reaches 1 per μm at 3.26 eV, and at 3.72 eV all of them do, a spread of 0.46 eV. The first polarisation lies at 54° from a and the last at 24° from a, 78° apart.", "Up to 10 eV, the mean ε₂, smoothed by 0.1 eV, has 5 peaks, of which the lowest in energy and the most prominent are 2.8 at 3.8 eV, 3.7 at 4.6 eV, 2.9 at 7.2 eV and 3.2 at 8.5 eV."]}, "run_times": {"this_property": ["HSE06 single point with band energies (56 atoms, 12 k-points, bands at 7 k-points): 32 s on 32 vCPUs (Intel Xeon).", "r²SCAN+rVV10 single point with independent-particle optics (56 atoms, 24 k-points, 12-point k-mesh for the optics, 275 bands, k·p interpolation between the k-points): 36 s on 16 vCPUs (AMD EPYC).", "r²SCAN+rVV10 single point with independent-particle optics (56 atoms, 24 k-points, 1 k-point for the optics, 88 empty bands): 28 s on 16 vCPUs (AMD EPYC).", "Together these used 34 vCPU-minutes."]}}